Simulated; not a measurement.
{"formula": "Pd3PtAg3", "space_group": "R-3", "property": "relaxed structure and formation energy", "method": {"name": "r²SCAN", "program": "dft", "known_error": "On alloys and other crystals with few anions or none in our tests, it missed measured formation enthalpies by 0.05 eV per atom and volumes by 1.5% on average. Its competing phases and elements may have used any of our builds. Put on one zero, their energies agreed within 0.13 meV per atom in nine of ten, but about one magnetic run in fifty ended in another state."}, "notes": ["A learned potential took the relaxation's first steps, and DFT finished it. No distortion of lower symmetry was looked for, except any that an order of spins or orbitals brings, so the crystal may be unstable against one.", "The values with spin–orbit coupling rest on a further run, with no atom moved. All the others leave it out.", "The hull is built from a list of measured and predicted phases of these elements, in the same method. Most of those were relaxed by a learned potential and then loosely by DFT, which in a few left the potential's cell as it was.", "In our tests the cohesive energies of 22 transition metals missed by 0.4 eV per atom on average, and a compound carries its elements' errors in proportion.", "The states at the Fermi level are averaged over about 0.1 eV.", "The formation energy is relative to fcc Pd (ferromagnetic in r²SCAN, unlike the real metal; the moments lower that metal by about 10 meV per Pd atom), fcc Pt and fcc Ag.", "Our list of phases has no other structure of this formula, so none was compared."], "structure": {"cell": {"a": 7.461, "c": 13.835}, "sites": [["Pd", "18f", 0.0529, 0.238, 0.4161], ["Pt", "6c", 0, 0, 0.2546], ["Ag", "18f", 0.0459, 0.2382, 0.9152]], "relaxed_in": "r²SCAN", "before_relaxation": {"source": "a calculated one from the Alexandria database", "space_group": "R-3", "cell": {"a": 7.536, "c": 13.988}, "sites": [["Pd", "18f", 0.053, 0.2379, 0.416], ["Pt", "6c", 0, 0, 0.2548], ["Ag", "18f", 0.046, 0.2383, 0.9151]]}}, "values": {"formation_energy_eV_per_atom": -0.039, "energy_above_hull_meV_per_atom": 35, "cohesive_energy_eV_per_atom": 3.84, "band_gap_eV": 0.0, "states_at_fermi_level_per_eV_per_atom": 0.69, "unenhanced_sommerfeld_coefficient_mJ_per_K2_per_mol_of_atoms": 1.64, "density_g_per_cm3": 12.52, "volume_Å3_per_atom": 15.88, "magnetic_order": "none", "formation_energy_with_spin_orbit_eV_per_atom": -0.037, "band_gap_with_spin_orbit_eV": 0.0, "states_at_fermi_level_with_spin_orbit_per_eV_per_atom": 0.71, "dimensions_of_bonding": 3, "is_polar": false, "nearest_neighbours_Å": {"Pd–Pt": 2.76, "Pd–Ag": 2.77}, "neighbours": {"Pd": "2 Pt at 2.76 and 2.81 Å, 5 Ag at 2.77 to 2.86 Å and 5 Pd (1 at 2.78, 2 at 2.80 and 2 at 2.83 Å) [cuboctahedron]", "Pt": "6 Pd (3 at 2.76 and 3 at 2.81 Å) and 6 Ag (3 at 2.82 and 3 at 2.86 Å) [cuboctahedron]", "Ag": "5 Pd at 2.77 to 2.86 Å, 5 Ag (1 at 2.80, 2 at 2.83 and 2 at 2.86 Å) and 2 Pt at 2.82 and 2.86 Å [cuboctahedron]"}, "lowest_mixture_of_other_formulas": [{"formula": "PdAg", "space_group": "R-3m", "share_of_atoms": 0.571, "formation_energy_eV_per_atom": -0.076, "structure_is_from": "the Materials Project"}, {"formula": "Pd2PtAg", "space_group": "Cmmm", "share_of_atoms": 0.286, "formation_energy_eV_per_atom": -0.066, "structure_is_from": "OQMD"}, {"formula": "PtAg", "space_group": "R-3m", "share_of_atoms": 0.143, "formation_energy_eV_per_atom": -0.082, "structure_is_from": "the Materials Project"}], "energy_above_that_mixture_meV_per_atom": 35}, "notes_on_the_results": {"notes": ["No lower state came from starting with parallel or opposed spins."]}, "run_times": {"relaxation_and_ground_state": ["The learned potential PET-MAD, first guess at the structure, which DFT may not use (14 atoms): 11 s on 4 vCPUs (Intel Xeon).", "r²SCAN single point, 3 runs (14 atoms): from 15 s (6×6×6 k-mesh, light settings) to 24 s (50 k-points, spin-polarised) on 4 vCPUs (Intel Xeon), summing to 58 s.", "r²SCAN single point, 9 runs: from 8 s (14 atoms, 162 k-points, spin-polarised, light settings) to 2.2 min (28 atoms, 108 k-points, spin-polarised, light settings) on 16 vCPUs (Intel Xeon), summing to 5.2 min.", "r²SCAN relaxation (14 atoms, 175 k-points, 5 steps): 13 s on 16 vCPUs (Intel Xeon).", "r²SCAN single point with band energies (14 atoms, 243 k-points, bands at 220 k-points): 35 s on 16 vCPUs (Intel Xeon).", "r²SCAN single point with density of states (14 atoms, 80 k-points, 640-point k-mesh for the density of states): 15 s on 16 vCPUs (Intel Xeon).", "r²SCAN+SOC single point with density of states (14 atoms, 80 k-points, 640-point k-mesh for the density of states): 37 s on 16 vCPUs (Intel Xeon).", "Together these used 1.9 vCPU-hours."]}}